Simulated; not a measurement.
{"formula": "Tl3ZrF7", "space_group": "R3m", "property": "band gap", "method": {"name": "HSE06, without phonons or spin–orbit coupling, but for the values that name the coupling", "program": "dft"}, "notes": ["The change that spin–orbit coupling makes to the gap is from HSE06 made self-consistent with it.", "In our tests on five halides of Tl or Pb, HSE06's gap with the coupling was 0.4 to 1.0 eV narrower than the measured one.", "Coordinates of k are in the reciprocal axes of the conventional cell."], "values": {"band_gap_eV": 4.32, "gap_type": "indirect", "valence_top_at": "zone-boundary point k = (0.5, 0, 0.5)", "conduction_bottom_at": "zone-boundary point k = (0, 0, 1.5)", "least_direct_gap_eV": 4.57, "least_direct_gap_at": "zone-boundary point k = (0, 0, 1.5)", "band_gap_with_spin_orbit_eV": 4.19, "least_direct_gap_with_spin_orbit_eV": 4.44}, "structure": {"cell": {"a": 8.098, "c": 10.98}, "sites": [["Tl", "9b", 0.1566, 0.8434, 0], ["Zr", "3a", 0, 0, 0.6276], ["F", "3a", 0, 0, 0.4326], ["F", "9b", 0.1135, 0.8865, 0.7455], ["F", "9b", 0.1901, 0.8099, 0.2421]], "relaxed_in": "r²SCAN", "starting_structure": "a calculated one from the Alexandria database"}, "ground_state": {"method": "r²SCAN", "program": "dft", "energy_above_hull_meV_per_atom": 5, "band_gap_eV": 3.69, "band_gap_with_spin_orbit_eV": 3.56, "magnetic_order": "none"}, "notes_on_the_results": {"on_the_method": {"known_error": "In our tests on ten ionic halides to which it gave 4 to 6 eV, HSE06 was 1.1 to 2.6 eV narrower than the measured band gap."}}, "run_times": {"this_property": ["HSE06 single point (11 atoms, 32 k-points): 6 s on 16 vCPUs (AMD EPYC).", "HSE06 single point with band energies (11 atoms, 3×3×3 k-mesh, bands at 2 k-points): 8 s on 16 vCPUs (AMD EPYC).", "HSE06+SOC single point with band energies (11 atoms, 3×3×3 k-mesh, bands at 2 k-points): 2.4 min on 16 vCPUs (Intel Xeon).", "Together these used 43 vCPU-minutes."]}}